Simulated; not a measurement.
{"step": "Mo(CH2CHCH2)Cp(CO)2* + H* → Mo(CH2CHCH2)(CO)2* + CpH*", "abbreviations": {"CpH": "cyclopentadiene, C5H6", "Cp": "cyclopentadienyl, C5H5"}, "face": "Mo(111)", "about": "Part of a network of reactions for the thermal atomic layer deposition of Mo on itself. The slab was cut from the crystal at rev-vdW-DF2's lattice (a = 3.149 Å), and is 9.7 Å thick, with its lowest 50% of atoms held. In rev-vdW-DF2 its surface energy is 8% above that of the lowest face that was tried, (110). In rev-vdW-DF2's tests of this slab with Cl, CO and an adatom, a finer k-mesh than the energies' moved an energy of adsorption by up to 0.03 eV (1.5%), a wider cell (where the site was the same) by 0.010 eV (0.6%), and more held layers by 0.06 eV (3.7%), where the percentages are of those energies' mean size.", "method": "Plane-wave PAW DFT in our DFT code. rev-vdW-DF2 made the structures and vibrations, from starts that learned potentials proposed, and r²SCAN+rVV10, optB88-vdW and RPBE are single points on those structures. optB88-vdW is close kin to rev-vdW-DF2, so their agreement shows little, and RPBE has no dispersion, so it binds large fragments too weakly. A star marks what is adsorbed. Each fragment is alone in its cell on a clean face, where a film that grows is crowded and rough. Energies are electronic, with no zero-point energy unless they say so. The slab is Mo108, with its lowest 54 atoms held, in a cell of 1.55 nm² by 27.5 Å, with a dipole correction. Its k-mesh is 2×2 shifted for structures and 2×2 shifted for energies, which are extrapolated from a Gaussian smearing of 0.2 eV. Each energy had a search for lower electronic states. rev-vdW-DF2's also tested for a magnet, and the other methods have spin only where it found one. Wavenumbers are with the slab held still, so by the reduced mass the stretch of a bond to one of its atoms is too low, by up to about half where that atom is much the lighter. Reactants and products are each at their lowest found, and apart, from runs that aren't among those timed here. For a metal complex that any cycle doses, a whole silane, H2, O2, O3 and N2O, that is only among the forms in which it lands from the gas. Atoms count as bonded within 1.22 times the sum of their covalent radii plus 0.1 Å, and hollows of different stacking aren't told apart.", "search": "The learned potential PET-MAD began 64 scans, and refined the lowest, which it also tried at 24 other places. Another learned potential climbed from 32 copies of the lowest tops. A second search began from a low pose of Mo(CH2CHCH2)Cp(CO)2* that DFT had relaxed. DFT tried 5 of the lowest paths, and a lower one may exist. Moves between sites and conformers are taken to be faster than the step. One calculator jumped between all these structures, which is the likely cause of any warning on its trajectory's energy.", "known_errors": ["Against 15 barriers of small molecules on Ru, Rh, Ir and NiAl, derived from measurements (three are those of functionals that match molecular beams, one of them RPBE), the mean absolute error was 0.41 eV (46% of the mean size) in rev-vdW-DF2, 0.50 (55%) in r²SCAN+rVV10, 0.35 (39%) in optB88-vdW and 0.16 (18%) in RPBE. On average rev-vdW-DF2 put the 7 from the gas 0.56 eV (77%) too low, the 5 splittings on the surface 0.29 eV (31%) too low and the 3 recombinations 0.28 eV (22%) too high. In rev-vdW-DF2, 29 differences between them of over 0.2 eV (0.87 on average) were 58% off, and 86% had the right sign. So rev-vdW-DF2 missed our pass mark (0.2 eV and 25%, with differences under 50% off and 85% right in sign). RPBE met it. Trends between faces are barely tested. No measured case had a halogen, a precursor or a large ligand, or was on Mo or a silicide.", "In all 26 whole reactions that were checked against tabulated enthalpies (of metal halides, carbonyls and RuO₄), all four methods put the way from the gaseous precursor to the film too far uphill, by a mean 1.6 to 1.9 eV a molecule (47% to 57% of the mean size). Their spread doesn't show this error, and how it's shared among the steps is unknown.", "A random 162 steps were searched again on PET-MAD alone, about three times as hard and from another seed. In rev-vdW-DF2 its top was over 0.1 eV lower (about 14% of a typical barrier) in 24, and that much higher in 11. Only 10 of the lower ones were converged saddles that lead to the products, and those were at most 0.5 eV lower.", "As a test of the program alone, VASP made r²SCAN+rVV10 single points on the same structures for 1099 steps of smaller fragments without spin. Its barriers differed from our DFT code's by a mean 0.004 eV (0.6% of their mean size), and by at most 0.03."], "outcome": "On the lowest proposed path DFT couldn't converge this step's saddle, so the barrier is only an estimate, which may be too high or too low. The top is no stationary point: DFT relaxed it with its reacting coordinates held where PET-MAD's path was highest, and with springs on any other bond within the adsorbate that was about to part. ", "reaction_energy_eV": {"rev-vdW-DF2": -0.24, "r²SCAN+rVV10": -0.26, "optB88-vdW": -0.2, "RPBE": -0.15, "range": "0.11 eV, 52% of their mean size (0.06 eV without RPBE)", "signs": "agree"}, "in_rev-vdW-DF2": {"apart": {"Mo(CH2CHCH2)Cp(CO)2*": "Mo to 4 Mo; C to 1 Mo; C to 2 Mo (×3); C to 4 Mo; O to 2 Mo; O to 1 Mo", "H*": "H to 2 Mo", "Mo(CH2CHCH2)(CO)2*": "Mo to 7 Mo; C to 1 Mo (×2); C to 2 Mo (×2); O to 2 Mo (×2)", "CpH*": "C to 1 Mo (×2); C to 2 Mo (×2)"}, "at_the_top": {"bonds_to_the_slab_Å": {"Mo1–Mo(s)": [2.96, 3.01, 3.03], "C7–Mo(s)": [2.38], "H9–Mo(s)": [2.02], "C12–Mo(s)": [2.4], "H13–Mo(s)": [2.15], "C20–Mo(s)": [2.17, 2.19, 2.42], "O21–Mo(s)": [2.07, 2.27], "C22–Mo(s)": [2.16, 2.34], "O23–Mo(s)": [2.07], "H24–Mo(s)": [1.89, 1.9]}, "own_bonds_Å": {"Mo1–C2": 2.41, "Mo1–C5": 2.26, "C2–C5": 1.4, "Mo1–C7": 2.34, "C5–C7": 1.44, "C7–H9": 1.15, "Mo1–C10": 2.47, "Mo1–C12": 2.47, "C10–C12": 1.43, "Mo1–C14": 2.52, "C12–C14": 1.44, "Mo1–C16": 2.55, "C14–C16": 1.41, "Mo1–C18": 2.47, "C10–C18": 1.41, "C16–C18": 1.44, "Mo1–C20": 2.2, "C20–O21": 1.38, "Mo1–C22": 2.04, "C22–O23": 1.28}, "bader_charge_e": -2.38, "bader_charges_e": {"Mo1": 1.21, "C2": -0.15, "C5": -0.12, "C7": -0.33, "C10": -0.1, "C12": -0.25, "C14": -0.11, "C16": -0.09, "C18": -0.11, "C20": -0.26, "O21": -1.09, "C22": 0.14, "O23": -1.12}, "work_function_eV": {"clean": 4.27, "with_it": 3.61}, "d_band_centre_of_the_bonded_atoms_when_clean_eV": -0.15, "largest_move_of_a_slab_atom_Å": 0.25, "wavenumbers_cm-1": "56 70 80 85 108 128 143 169 179 194 211 230 239 252 269 280 329 370 386 399 411 423 454 467 524 541 562 564 591 727 750 778 786 802 815 855 865 883 901 904 910 917 979 991 1030 1038 1066 1102 1108 1127 1138 1203 1221 1288 1326 1346 1348 1370 1396 1408 1414 1474 2380 2670 2995 3021 3071 3112 3115 3144 3164 3170", "structure_Å": "Mo1 0.00 0.00 2.15; C2 0.20 -2.03 3.42; H3 0.10 -2.86 2.72; H4 -0.44 -2.09 4.31; C5 1.36 -1.25 3.44; H6 1.68 -0.72 4.34; C7 2.09 -1.06 2.21; H8 2.94 -0.37 2.26; H9 2.46 -2.04 1.74; C10 0.10 2.16 3.35; H11 1.00 2.77 3.30; C12 -1.00 2.24 2.44; H13 -1.20 3.13 1.78; C14 -2.01 1.32 2.89; H15 -2.97 1.18 2.40; C16 -1.55 0.68 4.06; H17 -2.06 -0.11 4.59; C18 -0.22 1.18 4.31; H19 0.41 0.90 5.16; C20 1.03 1.20 0.61; O21 1.97 2.00 1.22; C22 -1.48 -1.21 1.43; O23 -2.41 -1.84 2.03; H24 0.95 4.26 1.08; Mo(s) -1.00 -0.72 -0.62; Mo(s) -0.99 1.85 0.07; Mo(s) 1.23 -1.87 0.14; Mo(s) 1.29 0.64 -1.46; Mo(s) 1.32 3.32 -0.51; Mo(s) 3.63 1.85 0.00; Mo(s) -3.25 -2.04 0.15; Mo(s) 1.27 5.82 0.04"}}, "notes": ["Whatever has over nine atoms other than H is in a wider cell than the rest. Each energy is taken against its own cell's clean slab."], "run_times": ["a search for a fragment's poses with the learned potential PET-MAD (131 atoms): 2,423 s on 16 vCPUs (AMD EPYC).", "a search for a step's saddles with the learned potential PET-MAD, 3 runs (132 atoms): 7,964 to 9,760 s each on 16 vCPUs (Intel Xeon).", "rev-vdW-DF2 search for a saddle and its ends in our DFT code, with the learned potential PET-MAD choosing the steps, 3 runs (132 atoms): 1,857 to 18,294 s each on 16 vCPUs (AMD EPYC, Intel Xeon).", "rev-vdW-DF2 relaxation of a slab in our DFT code (108 atoms): 110 s on 16 vCPUs (AMD EPYC).", "rev-vdW-DF2 single point on a slab in our DFT code, with a search for lower electronic states, 3 runs (108 to 132 atoms): 54 to 941 s each on 16 vCPUs (AMD EPYC, Intel Xeon).", "r²SCAN+rVV10 single point on a slab in our DFT code, with a search for lower electronic states, 2 runs (108 to 132 atoms): 284 to 330 s each on 16 vCPUs (AMD EPYC, Intel Xeon).", "optB88-vdW single point on a slab in our DFT code, with a search for lower electronic states, 2 runs (108 to 132 atoms): 64 to 215 s each on 16 vCPUs (AMD EPYC, Intel Xeon).", "RPBE single point on a slab in our DFT code, with a search for lower electronic states, 2 runs (108 to 132 atoms): 70 to 198 s each on 16 vCPUs (AMD EPYC, Intel Xeon).", "searches for saddles and their ends with a learned potential, and not DFT (132 atoms): 16 s on one shared H100.", "rev-vdW-DF2 relaxation of a held top in our DFT code, with the learned potential PET-MAD choosing the steps (132 atoms): 224 s on 16 vCPUs (Intel Xeon).", "rev-vdW-DF2 force constants of an adsorbate by finite differences in our DFT code, 4 runs (132 atoms): 1,752 to 5,867 s each on 16 vCPUs (AMD EPYC, Intel Xeon)."]}